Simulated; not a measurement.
{"formula": "Nd2Ti2O5S2", "space_group": "I4/mmm", "property": "point defect", "of": {"defect": "Nd vacancy"}, "method": {"name": "r²SCAN supercell at one k-point, searched from several starting structures in PBEsol, corrected for its size, and set against HSE06's band edges", "program": "VASP 6.6.1, with our DFT code for the band edges and the permittivity, and pydefect 0.10.1 for the correction"}, "notes": ["Charges from +1 to −3 were calculated, in a supercell of 99 atoms whose images lie 11.5 Å apart. There, at one mean-value k-point, away from Γ, VASP relaxed 28 defect structures with PBEsol, and then, with r²SCAN, the best at each charge that the defect held. A relaxation stops, often at its first step in the second functional, once it is predicted to gain under 4 meV more in the first or 8 meV in the second, and that gain is counted. One that runs out of steps may have up to 50 meV left. The size correction (after Kumagai and Oba) uses a static permittivity of 24 to 117 by axis.", "Aligned by the mean electrostatic potential, HSE06's valence-band top lies 0.37 eV below r²SCAN's, and its conduction-band bottom 0.45 eV above r²SCAN's, whose gap is 1.20 eV with the supercell's settings. The 4f electrons of Nd are held in the core, so any band edge, level or trapping that they would bring is left out. Unless it is said below, a deep level stays put while those edges move, so its depth changes by that edge's shift.", "At a charge of −1 or above, the vacancy's holes can bond the anions around it in many ways. So further starting structures brought those anions together, or moved one towards the empty site. The most promising new structures, if any, were also relaxed in r²SCAN, and count where it finds them clearly lower. A still lower one isn't ruled out.", "Only the nearest neighbours are listed, so longer bonds may be left out.", "The remaining notes are on the crystal's structure and ground state.", "Nd is calculated as trivalent, with its 4f electrons held in the core, so their moment and levels are left out. Its PAW file is pslibrary's, regenerated with an added f projector that was set by agreement with VASP.", "The gap in r²SCAN is typically 20 to 30% too narrow, by our tests."], "values": {"host_band_gap_eV": 2.03, "stable_charges": [1, -3], "further_charges_may_be_stable": true, "transition_levels": [{"charges": "+1/-3", "above_valence_band_eV": 0.85, "below_conduction_band_eV": 1.18}], "formation_energy_with_fermi_level_at_valence_band_top_eV": {"+1": 2.25, "-1": 4.35, "-3": 5.65}, "formation_energy_with_fermi_level_in_mid_gap_eV": 2.61, "growth_for_these_energies": {"favours_the_defect": "most", "chemical_potentials_from_elements_at_0_K_eV": {"Nd": -6.2}, "in_equilibrium_with": ["elemental S", "solid TiO₂ from the Materials Project", "solid Nd₂Ti₄O₁₁ from the Materials Project"]}, "opposite_growth": {"chemical_potentials_from_elements_at_0_K_eV": {"Nd": -3.37}, "in_equilibrium_with": ["solid Nd₂S₃ from the Materials Project", "solid TiS from the Materials Project", "solid Nd₃Ti₃O₈S₂ (structure by analogy)"], "adds_to_formation_energy_eV": 2.83}}, "structure": {"cell": {"a": 3.847, "c": 23.306}, "sites": [["Nd", "4e", 0, 0, 0.3349], ["Ti", "4e", 0, 0, 0.0769], ["O", "2a", 0, 0, 0], ["O", "8g", 0, 0.5, 0.0958], ["S", "4e", 0, 0, 0.2032]], "relaxed_in": "r²SCAN", "starting_structure": "a measured one from the Crystallography Open Database"}, "ground_state": {"method": "r²SCAN", "program": "our DFT code", "energy_above_hull_meV_per_atom": 0, "magnetic_order_without_4f_moments": "none"}, "notes_on_the_results": {"notes": ["The level (+1/−3) is where those two charges cross, but the charge 0 may be stable between them, since its electron might trap itself in so polar a crystal, and no distortion that would trap it was calculated. Whatever that state's energy, the charges +1 and −1 cross 1.05 eV above the valence-band top and 0.98 eV below the conduction-band bottom, so the donor level is at least that deep. The charge of −3 may not be stable at all, since the state at a charge of 0 may lie lower.", "At a charge of −3, its 4 nearest O (at first 2.51 Å away) move about 0.2 Å outwards, and its 4 nearest S (at first 2.86 Å away) move about 0.05 Å inwards. At a charge of +1, one S atom nearby moves 2.2 Å towards the site, and then has 2 S at 2.08 Å.", "At a charge of −1 it or the atoms near it can rearrange, but the best such structure that was found misses being stable by 0.40 eV where it comes nearest: its 4 nearest O (at first 2.51 Å away) move about 0.15 Å outwards, and its 4 nearest S (at first 2.86 Å away) move by up to 0.6 Å inwards, and two S have formed a bond of 2.08 Å.", "The following capture's numbers are only for information, and aren't settled, since one of its two states is never stable. At a charge of −2 the defect can capture an electron from the conduction-band bottom, which frees 1.60 eV. The atoms then move, by 2.3 amu^½ Å in mass-weighted distance, and give 0.53 eV to phonons, so the emission peaks at 1.07 eV. Of that relaxation, 0.22 eV is the correction for the cell's size, mostly for the ions' polarisation beyond it. The motion and its forces are only those within the cell. By the forces that set off that motion, the phonons' mean energy is 37 meV, and so the Huang–Rhys factor is 14. That makes the band 0.33 eV wide at half its height in the cold, and 0.42 eV at 300 K. The two states' parabolas cross 0.55 eV up, which is the classical barrier to capture without light. Any error in HSE06's gap passes into these energies. This capture is at the level (−2/−3), 0.43 eV above the valence-band top and 1.60 eV below the conduction-band bottom. That isn't among the levels above, since the state at a charge of −2 misses being stable by 0.42 eV where it comes nearest. In that state the hole traps itself. 52% of its orbital is on one S, with 9% on another S nearby. The first S's bond to Ti, of 2.76 Å, lengthens by 0.30 Å, and its 4 bonds to Nd, of 2.81 to 3.14 Å, change by between −0.13 and +0.12 Å. The S moves 0.22 Å relative to those neighbours.", "These further numbers aren't settled. A state at a charge of 0 isn't counted, since this method can't put a further, loosely held hole on the same footing as the trapped first one. If it is counted, then by r²SCAN's own states, at +1, 0, −1 and −3, without the trapped one, (+1/−3) lies 0.85 eV above the valence-band top, and (+1/0) lies 3.27 eV inside the conduction band. A level so far inside a band says little of the defect, since one of its two states is then far from the lowest at its charge. A carrier in a wide orbital is counted from its band edge there, and moves with it from r²SCAN to HSE06. The energy of so spread a hole depends on the cell. At its one k-point, the perfect crystal's highest filled level lies 0.12 eV below the valence-band top.", "With the Fermi level at the valence-band top, the formation energy is 5.22 eV at a charge of −2. By these runs that charge is never stable.", "O₂ is taken as no richer than at 1000 K and 1 bar, and all else is at 0 K. With the Fermi level less than 0.15 eV below the conduction-band bottom its energy is below zero, so it would form until it had pushed the Fermi level back."], "on_the_method": {"known_error": "This sort of defect wasn't checked systematically, but donors' levels deeper than 0.1 eV were 0.4 eV from measured ones on average, and anion vacancies' 0.6 eV; formation energies were 0.5 eV off for Schottky and Frenkel pairs, nearly all in halides, and a like calculation of neutral oxygen vacancies was 0.8 eV off."}}, "run_times": {"this_property": ["Our DFT code, r²SCAN single point (11 atoms, 49 k-points): 8 s on 4 vCPUs (Intel Xeon).", "Our DFT code, HSE06 single point with band energies (11 atoms, 147 k-points, bands at 2 k-points): 2.1 min on 16 vCPUs (Intel Xeon).", "Our DFT code, r²SCAN single point with band energies (11 atoms, 144 k-points, bands at 4 k-points): 9 s on 4 vCPUs (Intel Xeon).", "Our DFT code, r²SCAN DFPT Γ-point phonons, permittivity and Born charges with their ground state (11 atoms, 128 k-points, 512-point k-mesh for the field's response in a reduced basis, 1,536-point k-mesh for the sum of the electric susceptibility): 11 min on 16 vCPUs (AMD EPYC).", "pydefect, finite-size charge corrections, 38 runs: 2 to 8 s each on 4 vCPUs, summing to 2.1 min.", "Its runs, timed or not, include those on the perfect crystal, and any on an element, but not those behind its hull of competing phases."]}}